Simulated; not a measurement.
{"formula": "RhCu", "space_group": "Pmmn", "property": "Bader charges", "method": {"name": "r²SCAN, with Bader's analysis of the density", "program": "our DFT code", "known_error": "In our tests on over 100 crystals, our DFT code's and VASP's mean charges of an element differed by 0.01 e in the median, and by about 0.3 e at most, in perchlorates, where our DFT code's match a calculation with all the electrons."}, "notes": ["A Bader charge is not an oxidation state: in a salt it's usually smaller, and in an alloy it also counts how the atoms share the space.", "Our own script averages the atoms' charges, and gives any maximum of the density on a bond between two like atoms of a non-metal or metalloid to those atoms.", "Electrons between the atoms, as in an electride, count as an atom's unless the density has a maximum there."], "caution": "The crystal's structure or ground state is in some doubt; see the notes after the results.", "structure": {"origin_choice": 2, "cell": {"a": 2.647, "b": 4.311, "c": 4.497}, "sites": [["Rh", "2a", 0.25, 0.25, 0.0755], ["Cu", "2b", 0.25, 0.75, 0.4271]], "relaxed_in": "r²SCAN", "starting_structure": "a calculated one from the Alexandria database"}, "values": {"mean_charges_e": {"Rh": -0.18, "Cu": 0.18}, "mean_basin_volumes_Å3": {"Rh": 14.6, "Cu": 11.1}}, "ground_state": {"method": "r²SCAN", "program": "our DFT code", "energy_above_hull_meV_per_atom": 62, "magnetic_order": "none"}, "notes_on_the_results": {"notes": ["The remaining notes are on the crystal's structure and ground state.", "Another structure of this formula, one from Alexandria in space group P4/nmm, lies 27 meV per atom below the crystal."]}, "run_times": {"this_property": ["Our DFT code, r²SCAN single point with Bader charges (4 atoms, 3,960 k-points): 27 s on 4 vCPUs (Intel Xeon)."]}}